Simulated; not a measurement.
{"formula": "ScVO4", "space_group": "Cmcm", "property": "infrared spectrum", "method": {"name": "r²SCAN, from the harmonic vibrations at Γ and the Born charges", "program": "dft", "known_error": "In our tests of r²SCAN on 200 measured infrared and Raman lines of 41 crystals, half of the frequencies were within 1.6% and nine in ten within 7%, soft ones worst, but no intensity was compared with a measurement."}, "notes": ["By symmetry, the optical modes are 5Ag + 4B1g + 2B2g + 4B3g, seen in Raman spectra alone; 5B1u + 6B2u + 4B3u, seen in infrared spectra alone; and 3Au, seen in neither.", "Only a few kinds of bond are examined in naming a mode's motion, so it may also stretch others.", "The lines are at their harmonic, transverse frequencies. Stability away from Γ wasn't calculated. Intensities are areas, averaged over directions and for a mole of the formula as it's written. A relative one has the largest as 100, and is null where symmetry forbids the line. Brackets give the direction of the field that is absorbed. Only the main shares of the kinetic energy are given.", "The remaining notes are on the crystal's structure and ground state.", "In our tests on thirteen oxides of pentavalent V, the gap in r²SCAN was from 13% narrower than the measured one to 30% wider, and more often wider."], "structure": {"cell": {"a": 5.682, "b": 8.43, "c": 6.518}, "sites": [["Sc", "4a", 0, 0, 0], ["V", "4c", 0, 0.3599, 0.25], ["O", "8f", 0, 0.2449, 0.0433], ["O", "8g", 0.24, 0.9752, 0.25]], "relaxed_in": "r²SCAN", "starting_structure": "a calculated one from the Open Quantum Materials Database"}, "values": {"infrared_active_lines": 15, "strongest_line_cm-1": 673, "its_intensity_km_per_mol": 1711, "total_intensity_km_per_mol": 7207, "highest_polar_longitudinal_frequency_cm-1": 1016, "lines": [{"frequency_cm-1": 142, "symmetry": "B1u (∥ c)", "relative_intensity": 4, "raman_active": false, "kinetic_energy": "Sc 51%, O 48%"}, {"frequency_cm-1": 144, "symmetry": "B3g", "relative_intensity": null, "raman_active": true, "kinetic_energy": "O 55%, V 45%", "motion": "shifts VO₄ groups"}, {"frequency_cm-1": 159, "symmetry": "B3u (∥ a)", "relative_intensity": 4, "raman_active": false, "kinetic_energy": "O 85%", "motion": "turns VO₄ groups"}, {"frequency_cm-1": 161, "symmetry": "Au", "relative_intensity": null, "raman_active": false, "kinetic_energy": "Sc 77%, O 23%"}, {"frequency_cm-1": 178, "symmetry": "B1g", "relative_intensity": null, "raman_active": true, "kinetic_energy": "O 82%, V 18%", "motion": "turns VO₄ groups"}, {"frequency_cm-1": 191, "symmetry": "B1u (∥ c)", "relative_intensity": 5, "raman_active": false, "kinetic_energy": "Sc 73%, V 19%"}, {"frequency_cm-1": 210, "symmetry": "Au", "relative_intensity": null, "raman_active": false, "kinetic_energy": "O 80%, Sc 20%"}, {"frequency_cm-1": 215, "symmetry": "Ag", "relative_intensity": null, "raman_active": true, "kinetic_energy": "V 52%, O 48%", "motion": "shifts VO₄ groups"}, {"frequency_cm-1": 234, "symmetry": "B1g", "relative_intensity": null, "raman_active": true, "kinetic_energy": "O 69%, V 31%", "motion": "shifts VO₄ groups"}, {"frequency_cm-1": 273, "symmetry": "B2g", "relative_intensity": null, "raman_active": true, "kinetic_energy": "O 100%", "motion": "turns VO₄ groups"}, {"frequency_cm-1": 283, "symmetry": "B2u (∥ b)", "relative_intensity": 38, "raman_active": false, "kinetic_energy": "Sc 65%, O 25%"}, {"frequency_cm-1": 302, "symmetry": "B3u (∥ a)", "relative_intensity": 43, "raman_active": false, "kinetic_energy": "O 59%, Sc 41%", "motion": "stretches Sc–O"}, {"frequency_cm-1": 335, "symmetry": "B1u (∥ c)", "relative_intensity": 35, "raman_active": false, "kinetic_energy": "O 61%, Sc 38%", "motion": "turns VO₄ groups"}, {"frequency_cm-1": 347, "symmetry": "B3u (∥ a)", "relative_intensity": 11, "raman_active": false, "kinetic_energy": "O 58%, V 27%, Sc 15%", "motion": "bends VO₄ groups"}, {"frequency_cm-1": 362, "symmetry": "B2u (∥ b)", "relative_intensity": 0, "raman_active": false, "kinetic_energy": "O 58%, V 26%, Sc 16%", "motion": "bends VO₄ groups"}, {"frequency_cm-1": 371, "symmetry": "Ag", "relative_intensity": null, "raman_active": true, "kinetic_energy": "O 90%", "motion": "bends VO₄ groups"}, {"frequency_cm-1": 372, "symmetry": "B3g", "relative_intensity": null, "raman_active": true, "kinetic_energy": "O 77%, V 23%", "motion": "turns VO₄ groups"}, {"frequency_cm-1": 386, "symmetry": "Au", "relative_intensity": null, "raman_active": false, "kinetic_energy": "O 97%", "motion": "bends VO₄ groups"}, {"frequency_cm-1": 391, "symmetry": "B1g", "relative_intensity": null, "raman_active": true, "kinetic_energy": "O 84%, V 16%", "motion": "bends VO₄ groups"}, {"frequency_cm-1": 395, "symmetry": "B1u (∥ c)", "relative_intensity": 10, "raman_active": false, "kinetic_energy": "O 79%", "motion": "bends VO₄ groups"}, {"frequency_cm-1": 398, "symmetry": "B2u (∥ b)", "relative_intensity": 2, "raman_active": false, "kinetic_energy": "Sc 65%, O 35%", "motion": "stretches Sc–O"}, {"frequency_cm-1": 400, "symmetry": "B2g", "relative_intensity": null, "raman_active": true, "kinetic_energy": "O 100%", "motion": "bends VO₄ groups"}, {"frequency_cm-1": 411, "symmetry": "Ag", "relative_intensity": null, "raman_active": true, "kinetic_energy": "O 94%", "motion": "bends VO₄ groups"}, {"frequency_cm-1": 413, "symmetry": "B2u (∥ b)", "relative_intensity": 26, "raman_active": false, "kinetic_energy": "O 77%, Sc 22%", "motion": "bends VO₄ groups"}, {"frequency_cm-1": 460, "symmetry": "B3g", "relative_intensity": null, "raman_active": true, "kinetic_energy": "O 99%", "motion": "bends VO₄ groups"}, {"frequency_cm-1": 673, "symmetry": "B3u (∥ a)", "relative_intensity": 100, "raman_active": false, "kinetic_energy": "O 58%, V 41%", "motion": "stretches V–O antisymmetrically"}, {"frequency_cm-1": 686, "symmetry": "B1g", "relative_intensity": null, "raman_active": true, "kinetic_energy": "O 65%, V 35%", "motion": "stretches V–O antisymmetrically"}, {"frequency_cm-1": 744, "symmetry": "B2u (∥ b)", "relative_intensity": 45, "raman_active": false, "kinetic_energy": "O 77%, V 22%", "motion": "stretches V–O"}, {"frequency_cm-1": 771, "symmetry": "Ag", "relative_intensity": null, "raman_active": true, "kinetic_energy": "O 77%, V 23%", "motion": "stretches V–O antisymmetrically"}, {"frequency_cm-1": 850, "symmetry": "B1u (∥ c)", "relative_intensity": 64, "raman_active": false, "kinetic_energy": "O 65%, V 35%", "motion": "stretches V–O antisymmetrically"}, {"frequency_cm-1": 934, "symmetry": "B2u (∥ b)", "relative_intensity": 33, "raman_active": false, "kinetic_energy": "O 88%", "motion": "stretches V–O"}, {"frequency_cm-1": 935, "symmetry": "Ag", "relative_intensity": null, "raman_active": true, "kinetic_energy": "O 91%", "motion": "stretches V–O"}, {"frequency_cm-1": 939, "symmetry": "B3g", "relative_intensity": null, "raman_active": true, "kinetic_energy": "O 69%, V 31%", "motion": "stretches V–O antisymmetrically"}]}, "ground_state": {"method": "r²SCAN", "program": "dft", "energy_above_hull_meV_per_atom": 13, "magnetic_order": "none"}, "notes_on_the_results": {"notes": ["The Born charges, as means over directions and each element's atoms, are 4.53 for Sc, 3.99 for V and −2.13 for O. A line's dipole needn't follow from the mean Born charges, since their principal values run from −4.41 to −0.77 for O.", "The remaining notes are on the crystal's structure and ground state.", "The crystal lies 13 meV per atom above another structure of this formula, a measured one (COD 4501809) in space group I4_1/amd."]}, "run_times": {"this_property": ["r²SCAN DFPT Γ-point phonons, permittivity and Born charges with their ground state (12 atoms, 60 k-points, further k-points of its own for the field's response): 19 s on 16 vCPUs (AMD EPYC)."]}}